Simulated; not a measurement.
{"formula": "Au2Zn3", "space_group": "Cmcm", "property": "electric field gradients and quadrupole couplings", "method": {"name": "r²SCAN", "program": "dft", "known_error": "These runs use's own PAW data, which differ from the ground state's."}, "notes": ["The gradients are for atoms at rest. Vzz is the tensor's principal value of largest size. A coupling is the size of eQVzz/h, for the isotope's tabulated quadrupole moment Q (Stone, IAEA, INDC(NDS)-0833, 2021). A site's number counts its element's sites in the structure's order.", "Spin–orbit coupling is left out, which can move the gradients at and beside Au. In our tests it moved some heavy elements' by next to nothing, and Bi's in Bi₂Se₃ by over half."], "caution": "Some of these results are doubtful; see the notes after them.", "values": {"sites": {"Au": {"Vzz_1e21_V_per_m2": -12.1, "asymmetry": 0.2, "Vzz_axis": "along its bonds to Au and Zn", "isotope": "197Au", "quadrupole_coupling_size_MHz": 160, "highest_NQR_line_MHz": 80.3}, "Zn1": {"Vzz_1e21_V_per_m2": -1.04, "asymmetry": 0.88, "isotope": "67Zn", "quadrupole_coupling_size_MHz": 3.06, "highest_NQR_line_MHz": 0.825}, "Zn2": {"Vzz_1e21_V_per_m2": -2.07, "asymmetry": 0.31, "isotope": "67Zn", "quadrupole_coupling_size_MHz": 6.1, "highest_NQR_line_MHz": 1.8}}}, "structure": {"cell": {"a": 13.817, "b": 4.833, "c": 4.591}, "sites": [["Au", "8g", 0.1042, 0.2005, 0.25], ["Zn", "4c", 0, 0.6937, 0.25], ["Zn", "8g", 0.2014, 0.6843, 0.25]], "relaxed_in": "r²SCAN", "starting_structure": "a calculated one from the Alexandria database"}, "ground_state": {"method": "r²SCAN", "program": "dft", "energy_above_hull_meV_per_atom": 0, "magnetic_order": "none"}, "notes_on_the_results": {"notes": ["By Löwdin's projections in the DFT code, Au's d orbitals hold 9.77 electrons, and dxy + dx²−y² − (dxz + dyz)/2 − dz² is +0.02, with z along the axis of Vzz. These counts move charge from anions to cations, so they compare only between sites with like neighbours, and to about 0.03 electron. A positive imbalance makes Vzz more positive, but uneven p orbitals, which aren't counted, often outweigh it.", "The gradient at Au is less sure than the known error says. Those of linear gold(I) were 11 to 38% too small, and those of square-planar gold(III) up to 1.9 mm/s off, most of all where the measured one is near zero.", "At Zn1 and Zn2, a coarser mesh of k-points may change the gradient by up to a quarter, or by 0.04 × 10²¹ V/m² where it is small.", "Where the asymmetry is near 1, Vzz's sign and axis say little."]}, "run_times": {"this_property": ["r²SCAN single point with electric field gradients (10 atoms, 2,496 k-points): 73 s on 4 vCPUs (Intel Xeon).", "r²SCAN single point with electric field gradients on a coarser k-mesh as a check (10 atoms, 1,200 k-points): 70 s on 4 vCPUs (Intel Xeon).", "r²SCAN single point (10 atoms, 576 k-points): 41 s on 4 vCPUs (AMD EPYC).", "Together these used 12 vCPU-minutes."]}}